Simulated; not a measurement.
{"formula": "C10H8FeN4O2", "space_group": "P-1", "property": "orbital make-up of the electronic states", "method": {"name": "r²SCAN+rVV10, with Löwdin's projections of the states", "program": "our DFT code", "known_error": "In our tests on 61 crystals, our DFT code and VASP agreed within 0.05 eV on a centre and 1 point on a share nine times in ten, but another choice of orbitals often changes a share by 10 to 60% of itself, and typically moves a centre by 0.1 eV, or by 0.3 for an early metal's d and 0.7 for a metal's p."}, "notes": ["Our DFT code projects the states on free atoms' orbitals, made orthogonal by Löwdin's method, and our own script averages over energy, so counts and shares are approximate.", "A shell's centre is the mean energy of the middle 80% of its filled states, over all its element's atoms, and its marks are the means around their 10% and 90% points. Its count includes its share of the bonds, so a formally empty shell has one too.", "Energies are from the valence-band top, and states are counted down to −12 eV. A shell may have gaps between its marks, so its centre is a mean and needn't be a level. Weight in a distant band can pull a mark far out, and the centre too.", "The shares of the highest filled and the lowest empty state are means over any states that are degenerate with them. Those within 0.3 eV can differ, since a flatter band nearby can outweigh that state.", "The rest of the states lies in shells that aren't named, such as most elements' outer s, or in no orbital, as between the atoms. Most metals' empty p shells aren't projected on, so their neighbours' counts and shares take in part of that weight."], "caution": "Some of these results are doubtful; see the notes after them.", "values": {"filled_shells": {"Fe 3d": {"electrons_per_atom": 6.4, "centre_eV": -1.44, "lower_mark_eV": -6.2, "upper_mark_eV": 0.0}, "C 2p": {"electrons_per_atom": 2.6, "centre_eV": -6.07, "lower_mark_eV": -9.9, "upper_mark_eV": -2.8}, "O 2p": {"electrons_per_atom": 4.1, "centre_eV": -5.68, "lower_mark_eV": -8.0, "upper_mark_eV": -0.7}, "N 2p": {"electrons_per_atom": 3.2, "centre_eV": -6.05, "lower_mark_eV": -8.9, "upper_mark_eV": -1.8}, "H 1s": {"electrons_per_atom": 0.7, "centre_eV": -7.04, "lower_mark_eV": -10.4, "upper_mark_eV": -4.5}}, "shares_within_0.3_eV_of_the_valence_band_top_percent": {"Fe 3d": 78, "N 2p": 5, "O 2p": 4, "C 2p": 2, "the rest": 10}, "shares_within_0.3_eV_of_the_conduction_band_bottom_percent": {"C 2p": 62, "N 2p": 29, "O 2p": 4, "Fe 3d": 2, "the rest": 3}, "shares_of_the_highest_filled_state_percent": {"Fe 3d": 78, "N 2p": 6, "O 2p": 4, "C 2p": 1, "the rest": 10}, "shares_of_the_lowest_empty_state_percent": {"C 2p": 71, "N 2p": 22, "O 2p": 2, "Fe 3d": 1, "the rest": 4}}, "structure": {"cell": {"a": 7.347, "b": 8.756, "c": 8.924, "alpha": 78.34, "beta": 72.61, "gamma": 69.87}, "sites": [["Fe", "2i", 0.0328, 0.1914, 0.2065], ["C", "2i", 0.0739, 0.3183, 0.8677], ["C", "2i", 0.1632, 0.3146, 0.7077], ["C", "2i", 0.1987, 0.8408, 0.3185], ["C", "2i", 0.2589, 0.0485, 0.9228], ["C", "2i", 0.2911, 0.9146, 0.0482], ["C", "2i", 0.3093, 0.1725, 0.6552], ["C", "2i", 0.3247, 0.6826, 0.3031], ["C", "2i", 0.3577, 0.0379, 0.764], ["C", "2i", 0.4204, 0.7574, 0.0243], ["C", "2i", 0.438, 0.6405, 0.1535], ["O", "2i", 0.2111, 0.36, 0.326], ["O", "2i", 0.3746, 0.6999, 0.6469], ["N", "2i", 0.1214, 0.1888, 0.9742], ["N", "2i", 0.1466, 0.2828, 0.2707], ["N", "2i", 0.182, 0.9555, 0.1942], ["N", "2i", 0.2066, 0.7581, 0.7184], ["H", "2i", -0.0379, 0.4273, 0.9141], ["H", "2i", 0.1085, 0.8788, 0.4332], ["H", "2i", 0.1188, 0.4215, 0.6261], ["H", "2i", 0.335, 0.5943, 0.4066], ["H", "2i", 0.3843, 0.1692, 0.531], ["H", "2i", 0.4703, 0.9255, 0.7271], ["H", "2i", 0.5056, 0.7281, 0.9064], ["H", "2i", 0.4609, 0.4823, 0.8606]], "relaxed_in": "r²SCAN+rVV10", "starting_structure": "a measured one from the Crystallography Open Database"}, "ground_state": {"method": "r²SCAN+rVV10", "program": "our DFT code", "energy_above_hull_meV_per_atom": 350, "magnetic_order": "none"}, "notes_on_the_results": {"notes": ["What a shell has below the lowest energy that is counted, as in the 2s bands of N, O and F, is left out, so its count can be short. That limit may run through a band here, so the marks and centres of H 1s may depend on it.", "The remaining notes are on the crystal's structure and ground state.", "Its volume ends 7% smaller than in the measured structure from which it began. The calculation leaves out thermal and zero-point expansion.", "In our tests on crystals of molecules, so narrow a gap in r²SCAN+rVV10 was typically 40 to 50% narrower than HSE06's."]}, "run_times": {"this_property": ["Our DFT code, r²SCAN+rVV10 single point with density of states (50 atoms, 36 k-points, 441-point k-mesh for the density of states): 2.2 min on 16 vCPUs (AMD EPYC)."]}}